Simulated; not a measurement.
{"formula": "RaPdF6", "space_group": "R-3m", "property": "band gap", "method": {"name": "HSE06, without phonons or spin–orbit coupling, but for the values that name the coupling", "program": "dft", "known_error": "We have no test on such crystals, and in our tests on nine compounds of Pd, Pt or Ir without moments, none an oxide, fluoride or chloride, HSE06 missed the measured gap by 0.3 eV on average, either way."}, "notes": ["If this gap lies between the filled and the empty d levels of Pd, excitations within that shell can absorb light far below it.", "The change that spin–orbit coupling makes to the gap is from HSE06 made self-consistent with it.", "Coordinates of k are in the reciprocal axes of the conventional cell.", "The remaining notes are on the crystal's structure and ground state.", "Rough estimates, from structures that learned potentials relaxed, put some other structures of this formula higher, and DFT didn't calculate them.", "Nearly all the compounds of Ra from which the hull is built are copies of like elements' compounds, so a missing competing phase is likelier than usual."], "values": {"band_gap_eV": 4.36, "gap_type": "indirect, but nearly direct", "valence_top_at": "zone-boundary point k = (0.5, 0.5, 0)", "conduction_bottom_at": "Γ", "least_direct_gap_eV": 4.37, "least_direct_gap_at": "zone-boundary point k = (0.5, 0.5, 0)", "band_gap_with_spin_orbit_eV": 4.34, "gap_type_with_spin_orbit": "indirect", "least_direct_gap_with_spin_orbit_eV": 4.37}, "structure": {"cell": {"a": 7.601, "c": 7.336}, "sites": [["Ra", "3a", 0, 0, 0], ["Pd", "3b", 0, 0, 0.5], ["F", "18h", 0.1154, 0.8846, 0.6591]], "relaxed_in": "r²SCAN", "starting_structure": "a guess, made by putting other elements into another crystal's structure, with its cell estimated from like compounds, by learned potentials and a fit to DFT's volumes"}, "ground_state": {"method": "r²SCAN", "program": "dft", "energy_above_hull_meV_per_atom": 0, "band_gap_eV": 2.58, "band_gap_with_spin_orbit_eV": 2.56, "magnetic_order": "none"}, "run_times": {"this_property": ["HSE06 single point with band energies, 2 runs (8 atoms): 6 s (54 k-points, bands at 1 k-point) and 20 s (108 k-points, bands at 2 k-points) on 16 vCPUs.", "HSE06+SOC single point with band energies (8 atoms, 54 k-points, bands at 1 k-point): 4.0 min on 32 vCPUs (Intel Xeon).", "Together these used 2.3 vCPU-hours."]}}